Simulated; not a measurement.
{"formula": "Au2GeP2", "space_group": "C2/m", "property": "optical response and colour of a metal", "method": {"name": "r²SCAN", "program": "dft", "known_error": "In our tests on 21 metals, its reflectance near 633 nm missed the measured one by 4 percentage points in the median, but by 19 to 28 in copper, TiN and AuAl₂, and in an earlier test by 38 in VN."}, "notes": ["The spectrum is that of independent particles, without local fields or spin–orbit coupling. The free electrons' damping isn't calculated, but taken as 0.1 eV. The transitions between bands are smeared by 0.1 eV, and their lifetimes, which would smooth peaks and dips, are left out.", "A reflectance is a flat surface's at normal incidence, and the colour is that of its mirror reflection in daylight. They and ε are means over polarisations. The film is free-standing and has that mean ε, and the sunlight is AM1.5G. The sphere is far smaller than the wavelength, and a value for a range is a mean over photon energy.", "r²SCAN puts the filled d bands of Au too high, so any transitions from them begin too low, in a true metal by some tenths of an eV.", "The lowest plasmon is taken as the first energy at which ε₁ rises through zero with an ε₂ under 2, or under 5 if that zero is sharp. The strongest peak of energy loss can lie far higher. Over 8 eV ε₁ often grazes zero, so the plasmon can be many eV wide, and another zero could have counted. Its energy hasn't been tested against measurement."], "values": {"unscreened_plasma_energy_of_free_electrons_eV": 3.04, "least_unscreened_plasma_energy_over_polarisations_eV": 2.58, "polarisation_of_plasmon_and_onset": "in the direction in which the crystal conducts best", "lowest_plasmon_eV": 13.58, "interband_onset_eV": null, "reflectance_percent": {"450 nm": 44, "550 nm": 43, "633 nm": 44, "650 nm": 44}, "permittivity_at_633_nm": {"ε1": 8.6, "ε2": 15}, "interband_ε2": {"0.5 eV": 30, "0.75 eV": 23, "1 eV": 13, "1.25 eV": 11, "1.5 eV": 13, "2 eV": 15, "3 eV": 15, "5 eV": 11}, "colour_CIELAB": {"L*": 72, "a*": 1, "b*": 0, "C*": 1}, "sunlight_absorbed_by_an_opaque_piece_percent": 54, "daylight_through_a_10_nm_film_percent": 30, "width_of_hyperbolic_range_eV": 0.0, "absorption_of_a_small_sphere_in_water_um2_per_um3": {"400 to 700 nm": 11, "700 to 1350 nm": 5.4}, "mean_interband_ε2_from_800_to_2500_nm": 17}, "structure": {"cell": {"a": 5.966, "b": 14.935, "c": 4.78, "beta": 114.32}, "sites": [["Au", "4e", 0.25, 0.25, 0], ["Au", "4h", 0, 0.1124, 0.5], ["Ge", "4i", 0.2912, 0, 0.9929], ["P", "8j", 0.1863, 0.3765, 0.6842]], "relaxed_in": "r²SCAN", "starting_structure": "a calculated one, made by putting other elements into a structure from the Materials Project or the Crystallography Open Database and relaxing it with the learned potential PET-OMat"}, "ground_state": {"method": "r²SCAN", "program": "dft", "energy_above_hull_meV_per_atom": 71, "magnetic_order": "none"}, "notes_on_the_results": {"notes": ["The free electrons' plasma energy is 3.04 eV (3.7 at 46° from c, 2.8 along b and 2.6 at 21° from a). The plasmon is given for light polarised in the direction in which the crystal conducts best. That polarisation's ε₁ first rises through zero at 1.09 eV, but with an ε₂ of 15 that is too damped to count as a plasmon. The lowest zero that is sharp, or has little loss, is the plasmon at 13.58 eV.", "Up to 8 eV, the mean ε₂ of the transitions between bands has a local peak of 16 at 1.8 eV. For light polarised in the direction in which the crystal conducts best, the ε₂ of the transitions between bands is already over 1 at 0.3 eV, the lowest energy that is looked at, so no onset is given. A clear window, in which it stays under 1 just above the plasmon, is looked for only where the plasmon lies under 5 eV.", "At 633 nm, depending on the polarisation, the reflectance runs from 41 to 49%, a contrast of 8 points.", "Between 0.5 and 5 eV, a small sphere of it in water absorbs with its most prominent peak at 1.15 eV, where its cross-section for each volume is 6.0 μm² per μm³ and ε is 3.0 + 12i for the polarisation that absorbs most. By 5 eV that cross-section has risen further, to 49. The sphere's plasmon needs ε₁ near −3.5 and a small ε₂.", "From 3.76 eV to 4.46 eV, ε₁ is negative for one polarisation and positive for another, and that is the widest of several such stretches. But to count as hyperbolic it has to be larger in size than ε₂ in both, and no such range is 0.05 eV wide. Within that stretch it comes nearest at 4.20 eV, where ε is −1.4 + 12i nearly perpendicular to the ab plane and 2.7 + 16i at 4° from a."]}, "run_times": {"this_property": ["r²SCAN single point with independent-particle optics (10 atoms, 325 k-points, 120 bands, k·p interpolation between the k-points): 34 s on 16 vCPUs (AMD EPYC)."]}}